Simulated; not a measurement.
{"formula": "WO3", "space_group": "P2_1/c", "property": "an insulator's quasiparticle gap, as photoemission measures it", "method": {"name": "G₀W₀, starting from the crystal as relaxed in r²SCAN", "program": "dft", "settings": {"start": "PBE"}, "as_run": ["G₀W₀ from PBE, by the DFT code, on the structure that r²SCAN relaxed in the DFT code, with the screening's full dependence on frequency and without spin–orbit coupling or phonons."], "by_quantity": ["band gap, least direct gap: G₀W₀ from PBE"], "in_general": "One step of many-body perturbation theory corrects a starting functional's band edges for screened exchange and correlation. Excitons, phonons and spin–orbit coupling, which usually lower absorption edges, are left out. Started from r²SCAN it averaged 0.1 eV above 24 simple solids' measured gaps, and started from HSE06 0.3, scattering by 0.2. From r²SCAN, shallow filled d levels left gaps too narrow, by 1.4 eV in CuCl and 0.5 in ZnO, probably partly because our basis is incomplete. The DFT code calculates the quasiparticle levels. Our own scripts extrapolate them in plane waves and k-points, interpolate the corrections onto the crystal's denser bands, and for heavy atoms may estimate spin–orbit coupling from its effect in r²SCAN.", "caveats": ["One step of GW depends on its start. From PBE it usually leaves gaps too narrow, most with shallow filled d levels, or where it more than doubles PBE's gap."]}, "notes": ["G₀W₀ from PBE, by the DFT code, on the structure that r²SCAN relaxed in the DFT code, with the screening's full dependence on frequency and without spin–orbit coupling or phonons."], "caution": "Some of these results are doubtful; see the notes after them.", "values": {"band_gap_by_G₀W₀_from_PBE_in_eV": 3.01, "least_direct_gap_by_G₀W₀_from_PBE_in_eV": 3.01, "excess_of_the_least_direct_gap_over_the_band_gap_by_G₀W₀_from_PBE_in_eV": 0}, "structure": {"cell": {"a": 7.341, "b": 7.554, "c": 10.603, "beta": 133.12}, "sites": [["W", "4e", 0.0331, 0.0301, 0.2807], ["W", "4e", 0.4688, 0.5255, 0.7168], ["O", "4e", 0.0229, 0.2406, 0.7353], ["O", "4e", 0.2134, 0.0106, 0.9951], ["O", "4e", 0.2238, 0.0355, 0.5055], ["O", "4e", 0.2787, 0.5339, 0.2787], ["O", "4e", 0.2801, 0.5336, 0.7807], ["O", "4e", 0.5026, 0.7405, 0.2206]], "relaxed_in": "r²SCAN", "starting_structure": "a measured one from the Crystallography Open Database"}, "notes_on_the_results": {"notes": ["Band gap by G₀W₀: 3.01 eV, direct, at Γ. Other k-points, in another valley or along a flat band, lie so near an edge in energy that whether the gap is direct is too close to tell. Taken at face value, the valence band is 0.01 eV lower at the zone-boundary point k = (0, 0, 0.5) than at Γ, and the conduction band is 0.03 eV higher at the zone-boundary point k = (0, 0, 0.5) than at Γ. Here k is in the reciprocal axes of the conventional cell.", "In PBE, G₀W₀'s two edge states lie 1.74 eV apart. With bare exact exchange in place of PBE's exchange and correlation they would lie 11.3 eV apart, so screening takes back 8.3 eV. The quasiparticles' weights Z are 0.72 at the top and 0.78 at the bottom.", "Convergence: 16 k-points, with the screening and the empty bands cut off at 100 eV, give an unconverged 2.74 eV. Extrapolating the mesh, from 8 and 16 points, changes that by +0.04 eV. Extrapolating the basis, by runs with harder PAW files and cutoffs of up to 260 eV on a coarser mesh, and by a remainder that is fitted to higher cutoffs in small cells, changes it by +0.23 eV. The numerical error is about ±0.07 eV, mostly from the basis.", "Spin–orbit coupling narrows r²SCAN's gap by 0.08 eV."], "on_the_method": {"caveats": ["The numerical error is about ±0.07 eV, mostly from the basis."], "uncertainty_of_the_calculation": {"band gap": "0.07 eV"}}}, "run_times": {"this_calculation": ["G₀W₀@PBE quasiparticle energies with their ground state, 2 runs (32 atoms): 7.0 min (2 k-points, 2,250 bands, 165 eV screening cutoff) and 18 min (2×2×2 k-mesh, 1,103 bands, 100 eV screening cutoff) on 16 vCPUs (AMD EPYC).", "G₀W₀@PBE quasiparticle energies with their ground state, 2 runs (32 atoms): 18 min (16 k-points, 1,103 bands, 100 eV screening cutoff) and 23 min (2 k-points, 4,270 bands, 260 eV screening cutoff) on 60 vCPUs (AMD EPYC).", "G₀W₀@PBE quasiparticle energies with their ground state, 2 runs (32 atoms, 2 k-points): 3.5 min (1,103 bands, 100 eV screening cutoff) and 12 min (1,233 bands, 105 eV screening cutoff) on 4 vCPUs (AMD EPYC).", "r²SCAN+SOC single point with band energies (32 atoms, 3×3×3 k-mesh, with a search for the band edges over many further k-points): 31 s on 16 vCPUs (Intel Xeon).", "Together these used 48 vCPU-hours."]}}